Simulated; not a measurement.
{"material": "amorphous SiO₂/largely crystalline HfO₂ with an oxide layer of 75% Dy and 25% Sc", "family": "dipole layers between amorphous silica and largely crystalline hafnia", "design": {"dopant": "Sc", "codopant": "Dy", "share": 75}, "added_cations_1e14_per_cm2": {"Dy": 5.44, "Sc": 1.81}, "method": "Learned potentials made this structure. NEP89 quenched the two films, and PET-MAD relaxed them, and then, with every mass set to 25 u, melted the middle of the stack at 5000 K, held it at 3200 K for 4.5 ps, cooled it to 1400 K in 9 ps and then to 100 K, and relaxed it. r²SCAN in our DFT code at 500 eV (PAW, Γ point, dipole correction) then relaxed it for up to 12 steps, towards 0.12 eV/Å. Atoms tagged 0 stayed where the potentials put them, and those tagged 2 moved as one body. The undoped stacks' and crystalline oxides' values were calculated beforehand in our DFT code, with the same PAW files. A threshold shift is the vacuum step of a blank, which is the same stack with a layer of HfO₂, less this stack's. The learned potential is poor for open 4f shells, so it melted Y in place of Dy, and only the DFT relaxation tells the two apart. There Dy is trivalent, with its 4f electrons held in the core, so their levels are left out of the gap.", "check_against_measurements": "This method missed its check: for six elements, differences between mean shifts were 0.32 V off, where 0.25 was allowed and predicting no change gives 0.44. That supports a large change's direction, and not its size. The other quantities are unchecked. Measured with Dy alone, in other stacks: about −0.25 V from a 1 nm cap, of which an unknown share reached the interface (Van Elshocht et al., Journal of Vacuum Science and Technology B 27, 209, 2009). Measured with Sc alone, in other stacks: −0.05 V for a whole film of its oxide, with fixed charge taken out (Adachi et al., ECS Transactions 11(4), 157, 2007).", "limits": "There is no silicon channel, gate metal or fixed charge, and the layer was put at the interface by hand. The potentials have no explicit long-range electrostatics. PET-MAD's energies favour large dipoles more than r²SCAN's do, so it probably exaggerates differences between layers. The slab's free faces can set its gap. The melt's height is fixed by an assumed volume for each oxide, which the added thickness mostly repeats.", "note": "This is one small glass. Its step scatters from glass to glass by 0.6 to 1.2 V, depending on the layer, so only the mean of many is a prediction. A state's shares are as our DFT code divides it among the atoms, and another division would give other shares.", "caution": "Some of these results are doubtful; see the notes after them.", "zero_of_the_shifts": "The blank only adds HfO₂ to HfO₂, which should shift nothing, yet its vacuum step lies 0.26 ± 0.05 V from that of the stack with no layer, for an unknown cause. So the zero of these shifts is unsure by about that much, and those from the blank were mostly more negative than the measured ones.", "threshold_shift_of_all_cells_V": {"mean": -0.432, "standard_error": 0.078, "cells": 127, "mean_from_the_stack_with_no_layer": -0.169}, "r2SCAN": {"vacuum_step_hafnia_less_silica_eV": -2.635, "slab_gap_eV": 3.669, "highest_filled_state_shares": {"O": 0.96, "Si": 0.03, "Hf": 0.0, "Sc": 0.01, "Dy": 0.0}, "lowest_empty_state_shares": {"O": 0.41, "Si": 0.0, "Hf": 0.59, "Sc": 0.0, "Dy": 0.0}, "threshold_shift_V": 1.218, "largest_force_left_eV_per_angstrom": 0.104, "dopants": {"Dy": {"effective_coordination_number": 5.47, "oxygen_bond_angstrom": 2.286, "share_of_its_oxygens_on_Si": 0.62, "share_of_its_oxygens_on_Hf": 0.46}, "Sc": {"effective_coordination_number": 3.97, "oxygen_bond_angstrom": 2.018, "share_of_its_oxygens_on_Si": 0.7, "share_of_its_oxygens_on_Hf": 0.3}}, "Si_O_Si_bridges": 39, "oxygens_on_one_Si": 18, "O_O_bonds": 0}, "structure_from_the_learned_potentials": {"cell_angstrom": [10.5, 10.5, 29.0], "elements": "O O O O O O Si O O O O O Si Si O O Si O O Si O O Si Si O O O Si O Si Si O O O O O Si O O O Si O O Si Si Si O Si Si Si Si Si O O Si Si O O O O O Si O O Si O O O O O O O Hf O Hf Hf O Hf Hf Hf O Hf O O O O O O O Hf Hf O Hf Hf O O O O Hf O O O Hf O O O O Hf O O O O O Hf O O O Hf Hf Hf O Hf O O O Hf Hf O O O O O O O O O O Hf Hf O O O Hf O Sc O O O Dy O O O O Dy Dy Dy Dy O Dy Sc O O O O", "tags": "11011101000011110100001111110101011001101010001011111001111110011000000121112121222212212121211121221121211211122111211112222122112212222121112211111111111111111111", "positions_angstrom": [[8.985, 4.125, 10.924], [1.455, 0.904, 12.102], [5.738, 10.232, 6.196], [4.394, 2.219, 13.141], [2.665, 9.141, 12.704], [4.516, 1.847, 10.274], [6.43, 6.566, 7.424], [1.967, 6.58, 11.597], [1.25, 0.537, 7.309], [0.655, 1.933, 5.189], [3.642, 8.702, 6.634], [6.142, 5.999, 8.946], [5.728, 2.351, 14.034], [5.116, 6.772, 9.994], [10.058, 1.308, 8.98], [7.542, 9.68, 12.013], [0.728, 7.141, 7.825], [2.222, 1.964, 9.319], [9.621, 7.134, 5.278], [8.644, 1.46, 8.163], [10.139, 5.967, 7.582], [3.02, 0.403, 5.516], [2.161, 6.34, 15.569], [9.675, 1.057, 14.873], [6.658, 7.38, 13.196], [8.498, 0.686, 15.962], [6.511, 3.458, 11.299], [3.856, 9.353, 13.741], [0.461, 9.756, 5.083], [6.317, 8.637, 12.208], [0.999, 1.764, 8.346], [4.747, 5.685, 11.14], [2.16, 6.698, 7.173], [0.936, 7.291, 9.376], [9.52, 2.685, 14.925], [4.944, 6.432, 6.71], [1.363, 0.512, 5.692], [7.798, 2.556, 9.046], [9.868, 6.573, 11.431], [7.773, 0.113, 7.937], [3.489, 0.921, 9.495], [8.379, 9.39, 5.767], [2.258, 7.82, 16.249], [7.14, 9.61, 6.824], [4.124, 10.233, 6.573], [3.674, 7.267, 7.345], [9.298, 0.376, 13.474], [10.28, 2.947, 6.173], [0.691, 7.364, 10.941], [9.602, 5.076, 12.077], [1.862, 9.968, 11.544], [7.882, 2.963, 10.627], [0.61, 4.446, 12.421], [0.056, 8.493, 7.23], [9.87, 8.713, 5.777], [8.004, 0.636, 12.536], [8.395, 1.581, 11.322], [0.627, 8.945, 11.269], [1.554, 6.246, 14.098], [8.823, 4.903, 16.643], [3.23, 4.561, 12.879], [9.252, 5.818, 6.226], [8.962, 2.128, 6.711], [5.775, 8.063, 10.782], [1.877, 5.412, 12.712], [9.746, 4.379, 5.582], [3.961, 7.389, 8.94], [6.796, 8.162, 7.487], [7.65, 5.815, 6.632], [4.055, 0.388, 8.067], [0.745, 3.134, 7.489], [2.871, 10.125, 10.27], [5.249, 6.663, 22.387], [3.85, 6.895, 18.177], [5.259, 0.258, 18.311], [8.978, 5.713, 18.49], [5.248, 2.779, 23.86], [6.95, 8.026, 19.867], [3.498, 4.075, 23.49], [4.655, 7.873, 16.446], [1.749, 2.779, 23.862], [7.0, 9.326, 23.487], [10.499, 0.296, 22.101], [6.998, 2.825, 21.905], [8.345, 9.321, 19.264], [5.251, 8.031, 23.858], [5.248, 10.471, 23.912], [6.962, 1.431, 18.146], [3.497, 2.824, 21.905], [1.773, 5.861, 18.535], [3.499, 9.325, 23.487], [8.784, 6.983, 20.279], [6.996, 4.075, 23.49], [10.325, 2.732, 19.629], [5.331, 9.376, 19.827], [1.711, 2.022, 20.126], [3.499, 0.297, 22.098], [6.03, 6.626, 15.872], [8.747, 6.661, 22.388], [0.002, 8.076, 21.901], [3.839, 1.731, 18.0], [8.73, 1.637, 20.292], [10.499, 9.323, 23.489], [0.068, 7.1, 18.398], [3.5, 5.548, 22.101], [0.674, 0.598, 15.256], [5.202, 1.472, 20.191], [1.748, 6.661, 22.385], [3.275, 4.371, 18.51], [3.73, 9.448, 17.794], [0.356, 4.666, 19.191], [8.749, 8.03, 23.859], [8.748, 10.472, 23.917], [6.974, 2.68, 19.785], [5.328, 4.012, 20.119], [10.355, 9.774, 17.886], [10.5, 2.823, 21.908], [8.385, 9.629, 17.182], [10.371, 8.642, 19.63], [3.583, 2.745, 19.754], [3.362, 10.406, 14.883], [5.25, 1.412, 22.387], [3.5, 8.074, 21.903], [1.748, 5.221, 23.913], [5.248, 5.221, 23.914], [5.284, 5.423, 18.74], [1.748, 1.411, 22.389], [8.75, 2.78, 23.862], [3.648, 5.658, 15.662], [8.396, 4.028, 19.391], [8.745, 5.221, 23.916], [6.997, 5.547, 22.1], [1.769, 9.325, 19.668], [7.002, 8.076, 21.902], [1.748, 8.029, 23.857], [7.001, 0.299, 22.1], [1.75, 10.47, 23.915], [3.498, 8.341, 19.759], [10.498, 4.075, 23.492], [5.995, 3.968, 14.339], [2.075, 6.797, 20.244], [5.214, 6.846, 20.309], [8.751, 1.412, 22.391], [10.496, 5.547, 22.102], [4.613, 3.472, 11.337], [5.552, 1.91, 15.618], [7.04, 6.506, 18.485], [8.809, 8.112, 16.142], [7.576, 2.831, 16.378], [2.1, 3.026, 15.568], [5.213, 9.641, 12.915], [1.209, 5.466, 16.576], [10.26, 2.463, 17.697], [1.766, 9.934, 16.795], [4.074, 3.43, 16.375], [2.315, 1.665, 13.847], [8.031, 6.526, 14.956], [6.003, 3.981, 17.555], [4.996, 5.895, 13.643], [0.281, 3.612, 16.179], [4.186, 7.937, 14.478], [6.968, 1.474, 13.492], [6.24, 9.247, 17.191], [8.81, 5.255, 13.444]]}, "structure_after_r2SCAN": {"cell_angstrom": [10.5, 10.5, 29.0], "elements": "O O O O O O Si O O O O O Si Si O O Si O O Si O O Si Si O O O Si O Si Si O O O O O Si O O O Si O O Si Si Si O Si Si Si Si Si O O Si Si O O O O O Si O O Si O O O O O O O Hf O Hf Hf O Hf Hf Hf O Hf O O O O O O O Hf Hf O Hf Hf O O O O Hf O O O Hf O O O O Hf O O O O O Hf O O O Hf Hf Hf O Hf O O O Hf Hf O O O O O O O O O O Hf Hf O O O Hf O Sc O O O Dy O O O O Dy Dy Dy Dy O Dy Sc O O O O", "tags": "11011101000011110100001111110101011001101010001011111001111110011000000121112121222212212121211121221121211211122111211112222122112212222121112211111111111111111111", "positions_angstrom": [[8.932, 4.078, 10.855], [1.419, 0.952, 12.067], [5.738, 10.232, 6.196], [4.463, 2.021, 13.143], [2.736, 9.47, 12.814], [4.51, 1.675, 10.332], [6.43, 6.566, 7.424], [1.996, 6.55, 11.614], [1.25, 0.537, 7.309], [0.655, 1.933, 5.189], [3.642, 8.702, 6.634], [6.142, 5.999, 8.946], [5.844, 2.173, 13.952], [5.1, 6.728, 9.98], [10.058, 1.317, 8.983], [7.614, 9.544, 11.954], [0.728, 7.141, 7.825], [2.237, 1.953, 9.313], [9.621, 7.134, 5.278], [8.644, 1.46, 8.163], [10.139, 5.967, 7.582], [3.02, 0.403, 5.516], [2.287, 6.034, 15.49], [9.85, 0.739, 14.792], [6.771, 7.194, 13.162], [8.668, 0.362, 15.869], [6.484, 3.325, 11.342], [3.975, 9.087, 13.751], [0.461, 9.756, 5.083], [6.43, 8.472, 12.207], [0.999, 1.764, 8.346], [4.745, 5.607, 11.098], [2.16, 6.698, 7.173], [0.937, 7.33, 9.384], [9.735, 2.365, 14.915], [4.944, 6.432, 6.71], [1.363, 0.512, 5.692], [7.749, 2.519, 9.038], [9.882, 6.508, 11.396], [7.773, 0.113, 7.937], [3.452, 0.856, 9.483], [8.379, 9.39, 5.767], [2.402, 7.491, 16.261], [7.14, 9.61, 6.824], [4.124, 10.233, 6.573], [3.674, 7.267, 7.345], [9.431, 0.174, 13.356], [10.28, 2.947, 6.173], [0.71, 7.318, 10.953], [9.625, 4.987, 11.991], [1.813, 10.006, 11.526], [7.859, 2.884, 10.62], [0.638, 4.36, 12.234], [0.056, 8.493, 7.23], [9.87, 8.713, 5.777], [8.119, 0.493, 12.461], [8.428, 1.497, 11.272], [0.668, 8.874, 11.41], [1.555, 6.001, 14.074], [9.018, 4.577, 16.586], [3.253, 4.42, 12.756], [9.252, 5.818, 6.226], [8.962, 2.128, 6.711], [5.775, 7.98, 10.805], [1.9, 5.28, 12.625], [9.746, 4.379, 5.582], [3.961, 7.389, 8.94], [6.796, 8.162, 7.487], [7.65, 5.815, 6.632], [4.055, 0.388, 8.067], [0.745, 3.134, 7.489], [2.774, 10.064, 10.223], [5.531, 6.39, 22.342], [4.101, 6.691, 18.075], [5.471, 0.012, 18.268], [9.239, 5.409, 18.39], [5.53, 2.506, 23.815], [7.178, 7.7, 19.833], [3.781, 3.802, 23.445], [4.709, 7.8, 16.315], [2.031, 2.507, 23.817], [7.282, 9.053, 23.442], [10.781, 0.024, 22.056], [7.281, 2.553, 21.86], [8.482, 9.036, 19.181], [5.534, 7.758, 23.813], [5.531, 10.199, 23.867], [7.168, 1.226, 18.058], [3.779, 2.552, 21.86], [2.026, 5.614, 18.455], [3.781, 9.053, 23.442], [9.049, 6.714, 20.231], [7.279, 3.802, 23.445], [10.629, 2.463, 19.58], [5.588, 9.074, 19.75], [2.013, 1.767, 20.109], [3.781, 0.025, 22.053], [6.058, 6.514, 15.849], [9.029, 6.389, 22.343], [0.284, 7.803, 21.856], [4.109, 1.518, 17.961], [9.03, 1.342, 20.252], [10.781, 9.05, 23.444], [0.303, 6.815, 18.337], [3.782, 5.275, 22.056], [0.822, 0.178, 15.179], [5.475, 1.197, 20.164], [2.031, 6.389, 22.34], [3.52, 4.132, 18.437], [3.883, 9.234, 17.839], [0.625, 4.387, 19.115], [9.032, 7.758, 23.814], [9.031, 10.199, 23.872], [7.285, 2.366, 19.748], [5.664, 3.732, 19.91], [10.481, 9.457, 17.836], [10.782, 2.55, 21.863], [8.521, 9.326, 17.102], [10.536, 8.342, 19.559], [3.878, 2.516, 19.682], [3.666, 9.907, 15.135], [5.532, 1.139, 22.342], [3.782, 7.802, 21.858], [2.031, 4.948, 23.868], [5.531, 4.949, 23.869], [5.538, 5.187, 18.542], [2.031, 1.139, 22.344], [9.032, 2.508, 23.817], [3.742, 5.314, 15.488], [8.672, 3.721, 19.306], [9.027, 4.948, 23.871], [7.28, 5.275, 22.055], [1.946, 8.981, 19.58], [7.285, 7.803, 21.857], [2.031, 7.757, 23.812], [7.284, 0.027, 22.054], [2.032, 10.198, 23.87], [3.742, 8.06, 19.699], [10.78, 3.803, 23.446], [6.086, 3.782, 14.274], [2.368, 6.476, 20.198], [5.456, 6.542, 20.245], [9.033, 1.14, 22.346], [10.779, 5.275, 22.057], [4.573, 3.325, 11.306], [5.693, 1.686, 15.527], [7.321, 6.22, 18.413], [8.937, 7.753, 16.153], [7.704, 2.54, 16.227], [2.264, 2.62, 15.5], [5.341, 9.434, 12.995], [1.397, 5.127, 16.532], [10.639, 2.073, 17.69], [1.891, 9.628, 16.844], [4.226, 3.201, 16.253], [2.496, 1.183, 13.862], [8.061, 6.22, 14.966], [6.18, 3.843, 17.266], [5.081, 5.668, 13.484], [0.509, 3.266, 16.155], [4.128, 7.561, 14.263], [7.118, 1.313, 13.472], [6.37, 9.093, 17.042], [8.866, 5.077, 13.386]]}, "notes_on_the_results": {"known_limit": "Where our DFT code holds a lanthanide's 4f shell in the core, it uses pslibrary's PAW files with an added f projector. That projector was set by agreement with VASP, so a repeat in VASP isn't wholly independent. "}, "run_times": ["melt and quench of 2 cells with the learned potential PET-MAD, 64 runs (164 atoms): 2,870 to 5,125 s each on 4 vCPUs (AMD EPYC).", "r²SCAN relaxation in our DFT code, 128 runs (164 atoms): 122 to 1,159 s each on 16 vCPUs (AMD EPYC, Intel Xeon).", "HSE06 single point in our DFT code, 4 runs (164 atoms): 461 to 818 s each on 16 vCPUs (AMD EPYC, Intel Xeon)."]}